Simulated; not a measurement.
{"formula": "HfRhIn5", "space_group": "P4/mmm", "property": "relaxed structure and formation energy", "method": {"name": "r²SCAN", "program": "dft", "known_error": "On alloys and other crystals with few anions or none in our tests, it missed measured formation enthalpies by 0.05 eV per atom and volumes by 1.5% on average. Its competing phases and elements may have used any of our builds. Put on one zero, their energies agreed within 0.13 meV per atom in nine of ten, but about one magnetic run in fifty ended in another state."}, "notes": ["A learned potential took the relaxation's first steps, and DFT finished it. No distortion of lower symmetry was looked for, except any that an order of spins or orbitals brings, so the crystal may be unstable against one.", "The values with spin–orbit coupling rest on a further run, with no atom moved. All the others leave it out.", "The hull is built from a list of measured and predicted phases of these elements, in the same method. Most of those were relaxed by a learned potential and then loosely by DFT, which in a few left the potential's cell as it was.", "In our tests the cohesive energies of 22 transition metals missed by 0.4 eV per atom on average, and a compound carries its elements' errors in proportion.", "The states at the Fermi level are averaged over about 0.1 eV.", "A label such as In1 counts that element's sites, in the structure's order.", "The formation energy is relative to hcp Hf, fcc Rh and tetragonal In.", "Our list of phases has no other structure of this formula, so none was compared."], "values": {"formation_energy_eV_per_atom": -0.294, "energy_above_hull_meV_per_atom": 51, "cohesive_energy_eV_per_atom": 3.69, "band_gap_eV": 0.0, "states_at_fermi_level_per_eV_per_atom": 0.35, "unenhanced_sommerfeld_coefficient_mJ_per_K2_per_mol_of_atoms": 0.84, "density_g_per_cm3": 9.43, "volume_Å3_per_atom": 21.53, "magnetic_order": "none", "formation_energy_with_spin_orbit_eV_per_atom": -0.296, "band_gap_with_spin_orbit_eV": 0.0, "states_at_fermi_level_with_spin_orbit_per_eV_per_atom": 0.36, "dimensions_of_bonding": 3, "is_polar": false, "nearest_neighbours_Å": {"Rh–In": 2.73, "In–In": 2.99, "Hf–In": 3.12}, "neighbours": {"Hf": "12 In (8 at 3.12 and 4 at 3.23 Å)", "Rh": "8 In at 2.73 Å [cube]", "In1": "8 In at 3.12 Å and 4 Hf at 3.23 Å [cuboctahedron]", "In2": "2 Rh at 2.73 Å, 7 In (1 at 2.99, 2 at 3.12 and 4 at 3.23 Å) and 2 Hf at 3.12 Å"}, "shortest_distances_of_other_pairs_Å": {"Hf–Rh": 3.62}, "lowest_mixture_of_other_formulas": [{"formula": "RhIn3", "space_group": "P4_2/mnm", "share_of_atoms": 0.517, "formation_energy_eV_per_atom": -0.392, "structure_is_from": "the Materials Project"}, {"formula": "Hf2In5", "space_group": "P4/mbm", "share_of_atoms": 0.429, "formation_energy_eV_per_atom": -0.251, "structure_is_from": "the Materials Project"}, {"formula": "Hf3Rh2In3", "space_group": "P-62m", "share_of_atoms": 0.054, "formation_energy_eV_per_atom": -0.642, "structure_is_by_analogy": true}], "energy_above_that_mixture_meV_per_atom": 51}, "structure": {"cell": {"a": 4.563, "c": 7.239}, "sites": [["Hf", "1a", 0, 0, 0], ["Rh", "1b", 0, 0, 0.5], ["In", "1c", 0.5, 0.5, 0], ["In", "4i", 0, 0.5, 0.2932]], "relaxed_in": "r²SCAN", "before_relaxation": {"source": "a calculated one from the Alexandria database", "space_group": "P4/mmm", "cell": {"a": 4.605, "c": 7.286}, "sites": [["Hf", "1a", 0, 0, 0], ["Rh", "1b", 0, 0, 0.5], ["In", "1c", 0.5, 0.5, 0], ["In", "4i", 0, 0.5, 0.2921]]}}, "notes_on_the_results": {"notes": ["No lower state came from starting with parallel or opposed spins."]}, "run_times": {"relaxation_and_ground_state": ["The learned potential PET-MAD, first guess at the structure, which DFT may not use (7 atoms): 16 s on 4 vCPUs (AMD EPYC).", "r²SCAN single point, 10 runs: from 6 s (7 atoms, 256 k-points, light settings) to 32 s (14 atoms, 108 k-points, spin-polarised, light settings) on 4 vCPUs, summing to 2.8 min.", "r²SCAN relaxation (7 atoms, 256 k-points, 4 steps): 14 s on 4 vCPUs (AMD EPYC).", "r²SCAN single point with band energies (7 atoms, 294 k-points, bands at 157 k-points): 13 s on 4 vCPUs (AMD EPYC).", "r²SCAN single point with density of states (7 atoms, 128 k-points, 1,024-point k-mesh for the density of states): 14 s on 4 vCPUs (AMD EPYC).", "r²SCAN+SOC single point with density of states (7 atoms, 128 k-points, 1,024-point k-mesh for the density of states): 21 s on 16 vCPUs (AMD EPYC).", "Together these used 20 vCPU-minutes."]}}